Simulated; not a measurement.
{"formula": "RaMgBiH", "space_group": "P3m1", "property": "spin–orbit splittings at the band edges", "method": {"name": "r²SCAN with spin–orbit coupling", "program": "dft", "known_error": "In our tests on 11 semiconductors with no atom heavier than tellurium, r²SCAN's split-off energies were typically 5% under the measured ones (in Carrier and Wei, arXiv:cond-mat/0403409), while its gaps are usually too narrow, and its spin splittings have had only one test against measurement (Sakano et al., arXiv:1205.3005)."}, "notes": ["The bands, and so the gap, were made self-consistent with spin–orbit coupling, with no atom moved.", "Coordinates of k are in the reciprocal axes of the conventional cell.", "The remaining notes are on the crystal's structure and ground state.", "Nearly all the compounds of Ra from which the hull is built are copies of like elements' compounds, so a missing competing phase is likelier than usual.", "Without spin–orbit coupling, the gap in r²SCAN+rVV10 of a compound of Pb, Bi or Po can be far wider than the real one, as it is in PbTe and Bi₂Te₃.", "With spin–orbit coupling a gap in r²SCAN+rVV10 is usually too narrow, so it needn't be nearer the real one than the gap without."], "values": {"r²SCAN_gap_without_the_coupling_eV": 1.91, "r²SCAN_gap_with_the_coupling_eV": 1.4, "valence_top_at": "near k = (0, 0, 0.49)", "conduction_bottom_at": "near k = (0.01, 0.01, 0)", "valence_split_off_energy_eV": 1.58, "valence_spin_splitting_meV": 2, "valence_spin_splitting_coefficient_α_eV_Å": 0.05, "conduction_spin_splitting_meV": 17, "conduction_spin_splitting_coefficient_α_eV_Å": 0.64}, "structure": {"cell": {"a": 4.869, "c": 5.452}, "sites": [["Ra", "1a", 0, 0, 0], ["Mg", "1b", "1/3", "2/3", 0.4378], ["Bi", "1c", "2/3", "1/3", 0.5436], ["H", "1b", "1/3", "2/3", 0.0905]], "relaxed_in": "r²SCAN+rVV10", "starting_structure": "a guess, made by putting other elements into another crystal's structure, with its cell estimated from like compounds, by learned potentials and a fit to DFT's volumes"}, "ground_state": {"method": "r²SCAN+rVV10", "program": "dft", "energy_above_hull_meV_per_atom": 0, "magnetic_order": "none"}, "notes_on_the_results": {"notes": ["Without the coupling, the valence edge at A has three levels within 88 meV. With it, the second pair of levels there lies 228 meV lower than the first, and the third 1.69 eV lower. That fits one threefold level which the crystal field has split, with a split-off energy of 1.58 eV, though the levels' orbitals weren't examined.", "Without the coupling, the conduction edge isn't a threefold level that lies clear of the other bands, so it gets no split-off energy.", "Spins at the valence edge: the band's two branches lie 1.6 meV apart. The edge lies 0.015 Å⁻¹ from A, where time reversal makes them meet, and under 1 meV higher than the band there. Near A they part by 2αk, with a linear coefficient α of 0.05 eV Å along [0 0 1] and next to nothing across it. The two branches carry next to no spin.", "Spins at the conduction edge: the band's two branches lie 17 meV apart. The edge lies 0.013 Å⁻¹ from Γ, where time reversal makes them meet, and 4.3 meV lower than the band there. Near Γ they part by 2αk, with a linear coefficient α of 0.64 eV Å across [0 0 1] and next to nothing along it. The spins circle round the point at right angles to k, in Rashba's pattern. Their component along any one axis makes up at most 50% of their squared length, with each direction of k weighted by its splitting squared. Rashba's pattern makes up 100% of the spins' squared length, with the same weights."]}, "run_times": {"this_property": ["r²SCAN single point, 2 runs (4 atoms): 7 s (5×5×5 k-mesh) and 12 s (448 k-points) on 4 vCPUs (Intel Xeon).", "r²SCAN single point with band energies, 2 runs (4 atoms, 5×5×5 k-mesh): 9 s (bands at 17 k-points) and 16 s (bands at 75 k-points) on 4 vCPUs (Intel Xeon).", "r²SCAN+SOC single point with band energies (4 atoms, 5×5×5 k-mesh, with a search for the band edges over many further k-points): 37 s on 16 vCPUs (Intel Xeon).", "Together these used 13 vCPU-minutes."]}}